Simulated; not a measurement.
{"formula": "Zr2ON2", "space_group": "P1", "property": "relaxed structure and formation energy", "method": {"name": "r²SCAN", "program": "dft", "known_error": "On compounds other than oxides and halides in our tests, it missed measured formation enthalpies by 0.06 eV per atom and volumes by 1.6% on average. Its competing phases and elements may have used any of our builds. Put on one zero, their energies agreed within 0.13 meV per atom in nine of ten, but about one magnetic run in fifty ended in another state."}, "notes": ["A learned potential took the relaxation's first steps, and DFT finished it. No distortion of lower symmetry was looked for, except any that an order of spins or orbitals brings, so the crystal may be unstable against one.", "The hull is built from a list of measured and predicted phases of these elements, in the same method. Most of those were relaxed by a learned potential and then loosely by DFT, which in a few left the potential's cell as it was.", "In our tests the cohesive energies of 22 transition metals missed by 0.4 eV per atom on average, and a compound carries its elements' errors in proportion.", "A label such as Zr1 counts that element's sites, in the structure's order.", "The formation energy is relative to ω-Zr (lower in r²SCAN than its usual form), O₂ molecules and N₂ molecules.", "The gap in r²SCAN is typically 20 to 30% too narrow, by our tests."], "values": {"formation_energy_eV_per_atom": -2.401, "energy_above_hull_meV_per_atom": 0, "cohesive_energy_eV_per_atom": 7.16, "band_gap_eV": 2.12, "gap_is_direct": false, "least_direct_gap_eV": 2.21, "density_g_per_cm3": 5.76, "volume_Å3_per_atom": 13.05, "magnetic_order": "none", "dimensions_of_bonding": 3, "is_polar": true, "nearest_neighbours_Å": {"Zr–N": 2.09, "Zr–O": 2.11}, "neighbours": {"Zr1 and Zr12": "5 N at 2.13 to 2.30 Å and 1 O at 2.21 to 2.22 Å", "Zr2, Zr3, Zr5, Zr6, Zr7, Zr11, Zr15 and Zr16": "4 N at 2.11 to 2.27 Å and 2 O at 2.17 to 2.30 Å", "Zr4": "3 O (1 at 2.11, 1 at 2.18 and 1 at 2.22 Å) and 3 N (1 at 2.14, 1 at 2.16 and 1 at 2.18 Å)", "Zr8": "2 O at 2.15 and 2.20 Å and 4 N (2 at 2.17, 1 at 2.19 and 1 at 2.21 Å)", "Zr9": "3 N (1 at 2.09, 1 at 2.14 and 1 at 2.16 Å) and 3 O (1 at 2.13, 1 at 2.23 and 1 at 2.28 Å)", "Zr10, Zr13 and Zr14": "4 N at 2.10 to 2.20 Å and 2 O at 2.25 to 2.33 Å", "O1, O2, O3, O5 and O6": "4 Zr at 2.13 to 2.31 Å", "O4, O7 and O8": "4 Zr at 2.11 to 2.33 Å", "N1, N2, N3, N4, N5, N8, N9, N10, N11, N12, N15 and N16": "4 Zr at 2.10 to 2.30 Å", "N6, N7 and N13": "4 Zr at 2.09 to 2.27 Å", "N14": "4 Zr at 2.11 to 2.19 Å"}, "shortest_distances_of_other_pairs_Å": {"Zr–Zr": 3.26}, "lowest_mixture_of_other_formulas": [{"formula": "Zr3O3N2", "space_group": "Cm", "share_of_atoms": 0.533, "formation_energy_eV_per_atom": -2.903, "structure_is_from": "the Materials Project"}, {"formula": "Zr3N4", "space_group": "Pnma", "share_of_atoms": 0.467, "formation_energy_eV_per_atom": -1.806, "structure_is_from": "the Materials Project"}], "energy_above_that_mixture_meV_per_atom": -10}, "structure": {"cell": {"a": 8.777, "b": 8.786, "c": 8.788, "alpha": 109.71, "beta": 109.34, "gamma": 109.31}, "sites": [["Zr", "1a", 0, 0, 0], ["Zr", "1a", 0.004, 0.5099, 0.4992], ["Zr", "1a", 0.0351, 0.2796, 0.8207], ["Zr", "1a", 0.2225, 0.2493, 0.5355], ["Zr", "1a", 0.2473, 0.0359, 0.7747], ["Zr", "1a", 0.2605, 0.5412, 0.2873], ["Zr", "1a", 0.2934, 0.8271, 0.0347], ["Zr", "1a", 0.4725, 0.7924, 0.7537], ["Zr", "1a", 0.5028, 0.5677, 0.0658], ["Zr", "1a", 0.5109, 0.0701, 0.5654], ["Zr", "1a", 0.5504, 0.2949, 0.3203], ["Zr", "1a", 0.7196, 0.7535, 0.5402], ["Zr", "1a", 0.7482, 0.0362, 0.2739], ["Zr", "1a", 0.7692, 0.5461, 0.7876], ["Zr", "1a", 0.8046, 0.3288, 0.043], ["Zr", "1a", 0.9827, 0.7977, 0.2549], ["O", "1a", 0.2481, 0.5767, 0.0516], ["O", "1a", 0.2707, 0.5037, 0.5233], ["O", "1a", 0.2894, 0.0822, 0.0554], ["O", "1a", 0.4822, 0.3186, 0.5484], ["O", "1a", 0.5314, 0.0742, 0.8361], ["O", "1a", 0.7137, 0.5313, 0.0163], ["O", "1a", 0.7709, 0.8107, 0.3301], ["O", "1a", 0.9903, 0.2842, 0.5591], ["N", "1a", 0.0227, 0.2704, 0.0589], ["N", "1a", 0.0301, 0.5844, 0.2988], ["N", "1a", 0.0311, 0.7632, 0.0247], ["N", "1a", 0.2155, 0.769, 0.7521], ["N", "1a", 0.2292, 0.9983, 0.5159], ["N", "1a", 0.3027, 0.3142, 0.8199], ["N", "1a", 0.4821, 0.4921, 0.2687], ["N", "1a", 0.4941, 0.8111, 0.5163], ["N", "1a", 0.5171, 0.032, 0.3188], ["N", "1a", 0.5308, 0.7978, 0.016], ["N", "1a", 0.7239, 0.777, 0.799], ["N", "1a", 0.7433, 0.262, 0.2359], ["N", "1a", 0.7876, 0.2981, 0.7713], ["N", "1a", 0.7993, 0.5456, 0.5578], ["N", "1a", 0.9843, 0.0045, 0.7354], ["N", "1a", 0.9974, 0.0536, 0.2566]], "relaxed_in": "r²SCAN", "before_relaxation": {"source": "a calculated one from the Materials Project", "space_group": "P1", "cell": {"a": 8.78, "b": 8.789, "c": 8.791, "alpha": 109.7, "beta": 109.34, "gamma": 109.32}, "sites": [["Zr", "1a", 0, 0, 0], ["Zr", "1a", 0.004, 0.5099, 0.4993], ["Zr", "1a", 0.0351, 0.2797, 0.8207], ["Zr", "1a", 0.2226, 0.2494, 0.5355], ["Zr", "1a", 0.2474, 0.036, 0.7749], ["Zr", "1a", 0.2605, 0.5413, 0.2874], ["Zr", "1a", 0.2934, 0.827, 0.0347], ["Zr", "1a", 0.4726, 0.7924, 0.7538], ["Zr", "1a", 0.5028, 0.5677, 0.0658], ["Zr", "1a", 0.5108, 0.0701, 0.5653], ["Zr", "1a", 0.5503, 0.2949, 0.3204], ["Zr", "1a", 0.7197, 0.7535, 0.5402], ["Zr", "1a", 0.7483, 0.0363, 0.274], ["Zr", "1a", 0.7692, 0.5461, 0.7878], ["Zr", "1a", 0.8045, 0.3288, 0.043], ["Zr", "1a", 0.9827, 0.7978, 0.255], ["O", "1a", 0.2481, 0.5766, 0.0516], ["O", "1a", 0.2707, 0.5037, 0.5233], ["O", "1a", 0.2894, 0.0822, 0.0553], ["O", "1a", 0.4823, 0.3187, 0.5483], ["O", "1a", 0.5314, 0.0741, 0.8362], ["O", "1a", 0.7138, 0.5314, 0.0164], ["O", "1a", 0.7711, 0.8107, 0.3301], ["O", "1a", 0.9901, 0.2841, 0.559], ["N", "1a", 0.0226, 0.2704, 0.0589], ["N", "1a", 0.03, 0.5844, 0.2989], ["N", "1a", 0.0311, 0.7632, 0.0248], ["N", "1a", 0.2155, 0.7689, 0.7522], ["N", "1a", 0.2292, 0.9983, 0.5159], ["N", "1a", 0.3026, 0.3142, 0.8198], ["N", "1a", 0.4821, 0.4921, 0.2687], ["N", "1a", 0.4941, 0.8111, 0.5163], ["N", "1a", 0.517, 0.032, 0.3187], ["N", "1a", 0.5309, 0.7977, 0.016], ["N", "1a", 0.724, 0.777, 0.799], ["N", "1a", 0.7432, 0.262, 0.2359], ["N", "1a", 0.7875, 0.298, 0.7713], ["N", "1a", 0.7993, 0.5456, 0.5577], ["N", "1a", 0.9843, 0.0046, 0.7354], ["N", "1a", 0.9975, 0.0537, 0.2566]]}}, "notes_on_the_results": {"notes": ["Through its 1 to 3 O and 3 to 5 N, each Zr shares edges with 6 Zr, and corners with 6 Zr (Zr–N/O–Zr 120 to 129°).", "Another structure of this formula, one from the Materials Project in space group P1 too, lies 3 meV per atom below the crystal, which counts as a tie, and has nearly the same volume.", "No moments survive from a start with parallel spins.", "The band gap is indirect, from a point near k = (0.28, 0.35, −0.31) to Γ. The least direct gap lies at Γ. Here k is in the reciprocal axes of the conventional cell."]}, "run_times": {"relaxation_and_ground_state": ["The learned potential PET-MAD, first guess at the structure, which DFT may not use (40 atoms): 15 s on 4 vCPUs (AMD EPYC).", "r²SCAN single point, 2 runs (40 atoms): 26 s (3×3×3 k-mesh, spin-polarised) and 40 s (96 k-points) on 16 vCPUs (AMD EPYC).", "r²SCAN relaxation (40 atoms, 3×3×3 k-mesh, 5 steps): 24 s on 16 vCPUs (AMD EPYC).", "r²SCAN single point with band energies, 3 runs (40 atoms, 3×3×3 k-mesh): from 23 s (bands at 17 k-points) to 58 s (bands at 127 k-points) on 16 vCPUs (AMD EPYC), summing to 1.9 min.", "Together these used 56 vCPU-minutes."]}}